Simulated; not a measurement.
{"formula": "HgCd3Cl8", "space_group": "R-3m", "property": "point defect", "of": {"defect": "Mn on Cd's site"}, "method": {"name": "DD-RSH-CAM supercell at one k-point, with the atoms held where r²SCAN+rVV10 left them after a search in PBEsol, and corrected for its size", "program": "VASP 6.6.1, with our DFT code for the band gap and the permittivities, and pydefect 0.10.1 for the correction", "known_error": "Only four levels of V to Ni in semiconductors were checked, which were 0.5 eV from measured ones on average and up to 1.2."}, "notes": ["Charges from +3 to −3 were calculated, in a supercell of 48 atoms whose images lie 10.6 Å apart. There, at one mean-value k-point, away from Γ, VASP relaxed 46 defect structures with PBEsol, and then, with r²SCAN+rVV10, the best at each charge that the defect held. A relaxation stops, often at its first step in the second functional, once it is predicted to gain under 4 meV more in the first or 8 meV in the second, and that gain is counted. One that runs out of steps may have up to 50 meV left. The size correction (after Kumagai and Oba) uses a static permittivity of 4.0 to 8.5 by axis.", "The remaining notes are on the crystal's structure and ground state.", "The gap of a halide in r²SCAN+rVV10 is typically 25 to 35% too narrow, by our tests."], "caution": "Some of these results are doubtful; see the notes after them.", "structure": {"cell": {"a": 7.7, "c": 17.432}, "sites": [["Hg", "3a", 0, 0, 0], ["Cd", "9e", 0.5, 0, 0], ["Cl", "6c", 0, 0, 0.2511], ["Cl", "18h", 0.1641, 0.8359, 0.5838]], "relaxed_in": "r²SCAN+rVV10", "starting_structure": "a calculated one from the Alexandria database"}, "values": {"stable_charges": null, "transition_levels": null}, "ground_state": {"method": "r²SCAN+rVV10", "program": "our DFT code", "energy_above_hull_meV_per_atom": 8, "magnetic_order": "none"}, "notes_on_the_results": {"notes": ["VASP then ran DD-RSH-CAM on seven of the defect's structures and on the perfect cell, with the atoms held. Those are the states that were stable in r²SCAN or might become so, with any other spin that lay lowest in PBEsol but that neither of the two could hold, and the hybrid hasn't tested any other charge. The valence-band top is the perfect cell's highest level, moved by r²SCAN's step from its k-point to the true top, and the gap of 5.4 eV is DD-RSH-CAM's by our DFT code. These values leave out spin–orbit coupling, which narrows the ground state's gap by 0.04 eV. DD-RSH-CAM's share of exact exchange falls from 100% at short range to 29% at long range, which is the inverse of the crystal's electronic permittivity, and is half way between at 0.4 Å.", "Its levels in DD-RSH-CAM aren't settled, since not every run finished soundly.", "Counting from the valence-band top, the study from r²SCAN+rVV10's energies, in HSE06's gap of 3.8 eV, has (+2/+1) at 0.36 eV; (+1/0) at 1.15 eV; (0/−2) at 3.58 eV. That puts (+2/+1) 3.42 eV, (+1/0) 2.62 eV and (0/−2) 0.20 eV below HSE06's conduction-band bottom.", "These further numbers aren't settled. A state at a charge of +3 isn't counted, since a carrier is held only weakly or loosely, and a distortion that wasn't calculated might trap it. If it is counted, then by DD-RSH-CAM's own states, at +3, +2, +1, 0, −2 and −3, (+3/+1) lies 0.09 eV above the valence-band top, (+1/0) lies 0.96 eV above the valence-band top and (0/−2) lies 0.62 eV below the conduction-band bottom. The energy of so spread a hole depends on the cell. At its one k-point, the perfect crystal's highest filled level lies 0.09 eV below the valence-band top, and the hole gains up to 0.48 eV by exchange with itself."]}, "run_times": {"this_property": ["Our DFT code, r²SCAN DFPT permittivity and Born charges with their ground state (12 atoms, 4×4×4 k-mesh, further k-points of its own for the field's response): 24 s on 16 vCPUs (Intel Xeon).", "Our DFT code, RPA@r²SCAN dielectric matrix at one q-point with its ground state (12 atoms, 4 k-points, 1,245 empty bands, 150 eV screening cutoff): 19 s on 16 vCPUs (AMD EPYC).", "Our DFT code, DD-RSH-CAM single point (12 atoms, 50 k-points): 88 s on 16 vCPUs (Intel Xeon).", "Our DFT code, DD-RSH-CAM's screened stand-in single point with band energies (12 atoms, 50 k-points, bands at 1 k-point): 78 s on 16 vCPUs (Intel Xeon).", "Our DFT code, r²SCAN single point, 2 runs (12 atoms): 9 s (50 k-points) and 17 s (5×5×5 k-mesh) on 4 vCPUs (Intel Xeon).", "Our DFT code, r²SCAN single point with band energies, 3 runs (12 atoms): from 5 s (50 k-points, bands at 4 k-points) to 10 s (50 k-points, bands at 49 k-points) on 4 vCPUs, summing to 23 s.", "Our DFT code, HSE06 single point with band energies (12 atoms, 50 k-points, bands at 1 k-point): 35 s on 16 vCPUs (AMD EPYC).", "Our DFT code, r²SCAN DFPT Γ-point phonons, permittivity and Born charges with their ground state (12 atoms, 4×4×4 k-mesh, further k-points of its own for the field's response): 29 s on 16 vCPUs (AMD EPYC).", "pydefect, finite-size charge corrections, 48 runs: 2 to 5 s each on 4 vCPUs, summing to 2.0 min.", "Its runs, timed or not, include those on the perfect crystal, and the semilocal search for the defect's structures."]}}